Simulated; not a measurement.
{"material": "amorphous SiO₂/largely crystalline HfO₂ with an oxide layer of 75% Ba and 25% Ag", "family": "dipole layers between amorphous silica and largely crystalline hafnia", "design": {"dopant": "Ba", "codopant": "Ag", "share": 25}, "added_cations_1e14_per_cm2": {"Ag": 1.81, "Ba": 5.44}, "method": "Learned potentials made this structure. NEP89 quenched the two films, and PET-MAD relaxed them, and then, with every mass set to 25 u, melted the middle of the stack at 5000 K, held it at 3200 K for 4.5 ps, cooled it to 1400 K in 9 ps and then to 100 K, and relaxed it. r²SCAN at 500 eV (PAW, Γ point, dipole correction) then relaxed it for up to 12 steps, towards 0.12 eV/Å. Atoms tagged 0 stayed where the potentials put them, and those tagged 2 moved as one body. The undoped stacks' and crystalline oxides' values were calculated beforehand in the DFT code, with the same PAW files. A threshold shift is the vacuum step of a blank, which is the same stack with a layer of HfO₂, less this stack's.", "check_against_measurements": "This method missed its check: for six elements, differences between mean shifts were 0.32 V off, where 0.25 was allowed and predicting no change gives 0.44. That supports a large change's direction, and not its size. The other quantities are unchecked. No measured shift was compared for Ag. No measured shift was compared for Ba.", "limits": "There is no silicon channel, gate metal or fixed charge, and the layer was put at the interface by hand. The potentials have no explicit long-range electrostatics. PET-MAD's energies favour large dipoles more than r²SCAN's do, so it probably exaggerates differences between layers. The slab's free faces can set its gap. The melt's height is fixed by an assumed volume for each oxide, which the added thickness mostly repeats.", "note": "This is one small glass. Its step scatters from glass to glass by 0.6 to 1.2 V, depending on the layer, so only the mean of many is a prediction. A state's shares are as the DFT code divides it among the atoms, and another division would give other shares.", "zero_of_the_shifts": "The blank only adds HfO₂ to HfO₂, which should shift nothing, yet its vacuum step lies 0.26 ± 0.05 V from that of the stack with no layer, for an unknown cause. So the zero of these shifts is unsure by about that much, and those from the blank were mostly more negative than the measured ones.", "threshold_shift_of_all_cells_V": {"mean": -1.365, "standard_error": 0.095, "cells": 126, "mean_from_the_stack_with_no_layer": -1.102}, "r2SCAN": {"vacuum_step_hafnia_less_silica_eV": -0.426, "slab_gap_eV": 3.649, "highest_filled_state_shares": {"Si": 0.0, "O": 0.94, "Hf": 0.05, "Ba": 0.0, "Ag": 0.01}, "lowest_empty_state_shares": {"Si": 0.04, "O": 0.39, "Hf": 0.03, "Ba": 0.11, "Ag": 0.43}, "threshold_shift_V": -1.415, "largest_force_left_eV_per_angstrom": 0.068, "dopants": {"Ag": {"effective_coordination_number": 1.99, "oxygen_bond_angstrom": 2.082, "share_of_its_oxygens_on_Si": 0.67, "share_of_its_oxygens_on_Hf": 0.33}, "Ba": {"effective_coordination_number": 5.33, "oxygen_bond_angstrom": 2.722, "share_of_its_oxygens_on_Si": 0.64, "share_of_its_oxygens_on_Hf": 0.46}}, "Si_O_Si_bridges": 40, "oxygens_on_one_Si": 16, "O_O_bonds": 0}, "structure_from_the_learned_potentials": {"cell_angstrom": [10.5, 10.5, 30.0], "elements": "Si O O O O Si Si O O O Si O Si O O Si Si O Si Si O O O O O O O Si O O Si O O O O O O O Si O Si Si O O Si O Si O O O O Si O O O O Si O O O Si O O Si O O Si O O Si Si Si O O O O Hf O O Hf Hf O O O O O Hf O O O O O Hf O O O Hf O O O O O O Hf O O Hf Hf Hf O O O O O Hf O O Hf Hf Hf O O Hf O O Hf O O O O Hf Hf O O Hf O Hf O Hf Hf O Hf Hf O O Ba O Ag Ba Ag O O Ba Ba O O O Ba Ba", "tags": "111110100100100011010101010011010011110010011010100100100001111001011011112111211211121112121122212211112122121221111112222221212122112222122222111111111111111", "positions_angstrom": [[6.73, 2.543, 15.987], [7.544, 7.278, 15.39], [4.819, 4.949, 14.054], [7.626, 6.466, 12.797], [5.833, 2.624, 14.58], [1.683, 9.349, 6.195], [9.178, 6.909, 9.837], [3.358, 4.165, 8.79], [4.925, 0.256, 5.952], [8.517, 8.108, 10.712], [9.61, 0.079, 6.379], [5.833, 0.377, 8.419], [3.249, 1.754, 11.763], [0.012, 7.313, 9.071], [5.95, 8.423, 5.623], [5.747, 9.278, 8.689], [8.658, 2.59, 10.196], [3.982, 2.993, 12.616], [7.364, 8.308, 6.467], [4.619, 7.676, 17.32], [2.105, 6.207, 8.038], [0.113, 4.129, 12.593], [8.967, 1.576, 6.201], [9.482, 9.829, 14.798], [4.511, 8.769, 7.744], [5.539, 9.053, 10.246], [7.072, 8.589, 8.05], [4.584, 9.181, 6.15], [9.526, 1.353, 10.843], [3.597, 2.039, 10.18], [1.116, 0.447, 8.5], [3.904, 0.4, 12.263], [8.209, 4.13, 6.891], [3.106, 8.949, 5.472], [7.56, 8.801, 13.063], [3.274, 3.035, 15.266], [2.913, 6.81, 13.849], [3.956, 6.98, 18.669], [8.014, 2.541, 7.123], [8.266, 6.064, 8.792], [6.967, 7.517, 13.973], [0.682, 6.831, 7.666], [0.907, 7.991, 6.588], [0.038, 10.16, 12.372], [4.304, 6.449, 14.491], [1.533, 2.036, 8.485], [0.098, 9.3, 13.766], [8.243, 2.182, 8.695], [1.454, 5.054, 10.378], [2.145, 10.183, 7.507], [6.48, 2.259, 6.715], [0.453, 0.749, 11.305], [10.131, 0.107, 7.936], [10.202, 5.732, 7.01], [6.119, 8.205, 17.63], [7.892, 6.78, 6.298], [8.597, 5.654, 7.242], [3.987, 2.076, 7.525], [8.492, 9.428, 6.059], [9.608, 6.016, 11.122], [0.062, 4.666, 11.097], [3.734, 6.296, 10.241], [7.348, 2.886, 11.047], [5.31, 1.259, 7.156], [0.48, 10.253, 5.501], [9.77, 3.75, 10.036], [3.064, 2.584, 8.723], [1.178, 10.451, 10.047], [5.349, 7.496, 13.761], [2.675, 5.5, 9.358], [4.396, 3.345, 14.208], [8.618, 7.717, 12.31], [7.416, 7.649, 20.016], [9.118, 2.537, 18.589], [1.906, 9.281, 22.715], [7.734, 3.796, 16.323], [6.812, 9.352, 19.183], [5.271, 0.206, 18.903], [8.904, 9.281, 22.713], [3.606, 9.34, 19.292], [1.933, 6.373, 20.211], [3.656, 8.955, 24.527], [1.997, 0.155, 18.866], [3.756, 2.651, 20.18], [10.045, 7.583, 19.364], [1.901, 1.308, 22.513], [7.297, 3.821, 18.366], [1.399, 5.427, 18.562], [3.671, 5.561, 20.832], [5.405, 4.029, 22.713], [7.158, 0.113, 20.873], [8.906, 4.033, 22.716], [5.5, 6.452, 20.257], [1.954, 8.336, 19.959], [3.654, 1.262, 24.467], [0.154, 6.514, 24.478], [3.656, 10.394, 22.997], [0.103, 9.445, 17.19], [7.155, 6.513, 24.473], [1.906, 4.033, 22.712], [0.202, 5.331, 20.852], [8.681, 10.344, 18.742], [3.593, 0.175, 20.913], [5.332, 1.517, 20.434], [0.158, 3.703, 24.526], [5.156, 8.486, 20.256], [5.404, 7.809, 24.103], [0.154, 10.396, 22.998], [8.844, 1.385, 20.289], [7.154, 3.703, 24.528], [0.12, 1.716, 16.007], [0.154, 8.957, 24.526], [8.902, 1.309, 22.516], [7.024, 2.565, 20.036], [0.111, 3.861, 19.151], [8.914, 5.149, 18.72], [7.514, 1.134, 15.946], [0.288, 9.39, 19.146], [8.839, 6.35, 20.402], [8.904, 7.809, 24.104], [8.906, 6.56, 22.519], [3.656, 6.513, 24.475], [5.404, 2.557, 24.103], [5.402, 1.308, 22.517], [0.154, 1.263, 24.47], [1.995, 1.623, 20.299], [7.153, 8.954, 24.528], [5.923, 5.198, 18.703], [5.402, 6.556, 22.52], [0.107, 2.605, 20.709], [8.905, 2.558, 24.102], [1.904, 7.81, 24.107], [0.011, 0.077, 20.777], [7.15, 5.301, 20.955], [0.155, 5.148, 23.004], [5.406, 9.279, 22.711], [3.656, 5.147, 23.002], [7.156, 1.262, 24.474], [9.32, 0.414, 16.455], [7.155, 5.145, 23.001], [1.904, 6.56, 22.522], [1.905, 2.558, 24.099], [7.156, 10.396, 23.0], [3.655, 3.704, 24.527], [4.435, 6.6, 16.102], [5.785, 4.958, 11.278], [10.016, 7.833, 13.139], [1.482, 5.419, 13.48], [3.153, 8.463, 11.746], [0.045, 2.962, 14.363], [1.627, 2.739, 18.621], [5.82, 2.67, 17.35], [2.418, 0.474, 16.014], [6.494, 0.403, 11.801], [1.586, 9.262, 14.263], [3.683, 9.009, 17.225], [1.596, 1.776, 11.863], [9.574, 6.855, 16.634], [3.635, 4.154, 17.75]]}, "structure_after_r2SCAN": {"cell_angstrom": [10.5, 10.5, 30.0], "elements": "Si O O O O Si Si O O O Si O Si O O Si Si O Si Si O O O O O O O Si O O Si O O O O O O O Si O Si Si O O Si O Si O O O O Si O O O O Si O O O Si O O Si O O Si O O Si Si Si O O O O Hf O O Hf Hf O O O O O Hf O O O O O Hf O O O Hf O O O O O O Hf O O Hf Hf Hf O O O O O Hf O O Hf Hf Hf O O Hf O O Hf O O O O Hf Hf O O Hf O Hf O Hf Hf O Hf Hf O O Ba O Ag Ba Ag O O Ba Ba O O O Ba Ba", "tags": "111110100100100011010101010011010011110010011010100100100001111001011011112111211211121112121122212211112122121221111112222221212122112222122222111111111111111", "positions_angstrom": [[6.534, 2.287, 15.881], [7.534, 7.09, 15.386], [4.844, 4.805, 13.972], [7.647, 6.306, 12.786], [5.661, 2.379, 14.464], [1.683, 9.349, 6.195], [9.173, 6.909, 9.833], [3.358, 4.165, 8.79], [4.925, 0.256, 5.952], [8.476, 8.064, 10.724], [9.61, 0.079, 6.379], [5.833, 0.377, 8.419], [3.269, 1.66, 11.725], [0.012, 7.313, 9.071], [5.95, 8.423, 5.623], [5.747, 9.278, 8.689], [8.663, 2.606, 10.184], [3.911, 2.962, 12.518], [7.364, 8.308, 6.467], [4.385, 7.551, 17.125], [2.105, 6.207, 8.038], [0.048, 3.978, 12.492], [8.967, 1.576, 6.201], [9.444, 9.785, 14.681], [4.511, 8.769, 7.744], [5.549, 9.04, 10.242], [7.072, 8.589, 8.05], [4.584, 9.181, 6.15], [9.617, 1.421, 10.773], [3.571, 1.976, 10.147], [1.116, 0.447, 8.5], [4.011, 0.357, 12.222], [8.209, 4.13, 6.891], [3.106, 8.949, 5.472], [7.557, 8.628, 13.081], [3.123, 3.013, 15.123], [2.904, 6.626, 13.626], [3.761, 6.852, 18.481], [8.014, 2.541, 7.123], [8.266, 6.064, 8.792], [6.967, 7.339, 13.969], [0.682, 6.831, 7.666], [0.907, 7.991, 6.588], [-0.147, 10.086, 12.257], [4.264, 6.29, 14.35], [1.533, 2.036, 8.485], [0.053, 9.245, 13.656], [8.243, 2.182, 8.695], [1.442, 5.028, 10.356], [2.145, 10.183, 7.507], [6.48, 2.259, 6.715], [0.447, 0.682, 11.281], [10.131, 0.107, 7.936], [10.202, 5.732, 7.01], [5.86, 8.147, 17.386], [7.892, 6.78, 6.298], [8.597, 5.654, 7.242], [3.987, 2.076, 7.525], [8.492, 9.428, 6.059], [9.638, 6.04, 11.135], [0.038, 4.651, 11.056], [3.737, 6.288, 10.235], [7.366, 2.824, 11.074], [5.31, 1.259, 7.156], [0.48, 10.253, 5.501], [9.687, 3.836, 9.959], [3.064, 2.584, 8.723], [1.19, 10.402, 10.026], [5.35, 7.342, 13.709], [2.675, 5.5, 9.358], [4.309, 3.238, 14.11], [8.628, 7.57, 12.3], [7.192, 7.434, 19.697], [8.886, 2.334, 18.409], [1.645, 9.1, 22.525], [7.533, 3.541, 16.177], [6.592, 9.186, 18.971], [5.028, 0.035, 18.711], [8.643, 9.1, 22.524], [3.4, 9.166, 19.107], [1.639, 6.208, 20.049], [3.395, 8.774, 24.338], [1.775, -0.016, 18.704], [3.534, 2.473, 20.014], [9.894, 7.387, 19.28], [1.641, 1.127, 22.324], [7.069, 3.648, 18.206], [1.142, 5.274, 18.368], [3.397, 5.399, 20.619], [5.144, 3.848, 22.524], [6.914, -0.071, 20.676], [8.645, 3.852, 22.527], [5.254, 6.283, 20.071], [1.762, 8.163, 19.796], [3.394, 1.081, 24.278], [-0.107, 6.333, 24.288], [3.396, 10.213, 22.807], [-0.1, 9.245, 17.062], [6.894, 6.332, 24.283], [1.645, 3.852, 22.522], [-0.057, 5.112, 20.666], [8.483, 10.168, 18.569], [3.361, -0.005, 20.728], [5.106, 1.333, 20.251], [-0.103, 3.522, 24.337], [4.968, 8.325, 20.076], [5.144, 7.628, 23.914], [-0.107, 10.215, 22.808], [8.603, 1.2, 20.117], [6.893, 3.522, 24.339], [-0.075, 1.624, 15.943], [-0.107, 8.776, 24.337], [8.642, 1.128, 22.327], [6.8, 2.391, 19.874], [-0.119, 3.656, 18.959], [8.691, 4.964, 18.534], [7.309, 0.87, 15.831], [0.095, 9.208, 19.018], [8.587, 6.156, 20.213], [8.643, 7.628, 23.914], [8.645, 6.379, 22.33], [3.396, 6.332, 24.286], [5.144, 2.376, 23.913], [5.142, 1.127, 22.327], [-0.106, 1.082, 24.28], [1.78, 1.452, 20.134], [6.892, 8.773, 24.338], [5.689, 5.026, 18.514], [5.142, 6.375, 22.33], [-0.125, 2.414, 20.522], [8.644, 2.377, 23.913], [1.643, 7.629, 23.917], [-0.238, -0.112, 20.618], [6.897, 5.129, 20.761], [-0.106, 4.967, 22.814], [5.145, 9.098, 22.522], [3.395, 4.966, 22.812], [6.895, 1.081, 24.284], [9.154, 0.275, 16.37], [6.895, 4.964, 22.812], [1.643, 6.379, 22.333], [1.644, 2.377, 23.91], [6.895, 10.215, 22.81], [3.394, 3.523, 24.337], [4.239, 6.426, 15.956], [5.757, 4.879, 11.255], [10.03, 7.74, 13.111], [1.49, 5.149, 13.481], [3.182, 8.448, 11.702], [-0.108, 2.812, 14.26], [1.422, 2.567, 18.449], [5.596, 2.447, 17.218], [2.278, 0.452, 15.938], [6.6, 0.308, 11.893], [1.574, 9.29, 14.058], [3.392, 8.84, 17.024], [1.629, 1.604, 11.918], [9.649, 6.671, 16.549], [3.42, 4.045, 17.625]]}, "run_times": ["melt and quench of 2 cells with the learned potential PET-MAD, 64 runs (159 atoms): 2,078 to 5,082 s each on 4 vCPUs (AMD EPYC, Intel Xeon).", "r²SCAN relaxation, 126 runs (159 atoms): 127 to 819 s each on 16 vCPUs (AMD EPYC, Intel Xeon).", "HSE06 single point, 4 runs (159 atoms): 568 to 1,014 s each on 16 vCPUs (AMD EPYC, Intel Xeon)."]}